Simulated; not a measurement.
{"step": "Ru(C2H5)Cp(CO)2* + O* → Ru(CH3CH)Cp(CO)2* + OH*", "covered_by": "O*, 12 in the cell, or 7.5 a nm²", "abbreviations": {"Cp": "cyclopentadienyl, C5H5"}, "face": "Ru(0001)", "about": "Part of a network of reactions for the thermal atomic layer deposition of Ru on itself. The slab was cut from the crystal at rev-vdW-DF2's lattice (a = 2.711, c = 4.276 Å), and is 6.4 Å thick, with its lowest 50% of atoms held. In rev-vdW-DF2's tests of this slab with Cl, CO and an adatom, a finer k-mesh than the energies' moved an energy of adsorption by up to 0.01 eV (0.5%), a wider cell (where the site was the same) by 0.01 eV (0.6%), and more held layers by 0.07 eV (3.3%), where the percentages are of those energies' mean size.", "method": "Plane-wave PAW DFT in our DFT code. rev-vdW-DF2 made the structures and vibrations, from starts that learned potentials proposed, and r²SCAN+rVV10, optB88-vdW and RPBE are single points on those structures. optB88-vdW is close kin to rev-vdW-DF2, so their agreement shows little. RPBE has no dispersion, so it binds large fragments too weakly, to the slab and to each other. A star marks what is adsorbed. Energies are electronic, with no zero-point energy unless they say so. PET-MAD ran with D3 dispersion. The slab is Ru100, with its lowest 50 atoms held, in a cell of 1.59 nm² by 25 Å, with a dipole correction. Its k-mesh is 2×2 shifted for structures and 3×3 shifted for energies, which are extrapolated from a Gaussian smearing of 0.2 eV. Each energy had a search for lower electronic states. rev-vdW-DF2's also tested for a magnet, and the other methods have spin only where it found one. In a bond or a structure the slab's atoms are marked (s) and the layer's (l), and z is from the slab's highest atom under the layer alone. Atoms count as bonded within 1.22 times the sum of their covalent radii plus 0.1 Å, and hollows of different stacking aren't told apart. Wavenumbers are with the slab held still, so by the reduced mass the stretch of a bond to one of its atoms is too low, by up to about half where that atom is much the lighter. The layer is held still too, so the stretch of a heavy atom's bond to one of its light atoms can be several times too low. The layer's copies are spectators, and whatever the equation names is added to them. Every structure has that same count, which stay whole on the slab but are arranged anew, and its energy is taken against the layer alone, as its own search arranged it, which needn't be the lowest way. What is added can squeeze the spectators into the rest of a small cell, which can cost more than on a wide face at this coverage. Only a metal atom that is added, bare or in a complex, may bond to spectators, and not if one of its ligands is their like. Any other bond to one counts as another species, and so as another step. Whether such a layer would form, or last at a process's temperature, isn't tested here. Each reactant and product is at its lowest found, in a cell of its own with the whole layer. But Ru(C2H5)Cp(CO)2* was sought by landing the free molecule, so a lower form may lie behind a barrier. A path may pass through such a form, and the values still count from the given one.", "the_layer_alone_in_rev-vdW-DF2": {"copies_by_their_bonds": {"O to 3 Ru": 12}}, "search": "The learned potential PET-MAD began 18 scans and 40 guesses with the bonds half made, tried tops in 112 further arrangements of the spectators, and refined the lowest. Another search began from a low pose of Ru(C2H5)Cp(CO)2* that DFT had relaxed. DFT tried only the lowest few paths, and a lower one may exist. Moves between sites, of the spectators too, are taken to be faster than the step.", "known_errors": ["Against 15 barriers of small molecules on Ru, Rh, Ir and NiAl, derived from measurements (three are those of functionals that match molecular beams, one of them RPBE), the mean absolute error was 0.41 eV (46% of the mean size) in rev-vdW-DF2, 0.50 (55%) in r²SCAN+rVV10, 0.35 (39%) in optB88-vdW and 0.16 (18%) in RPBE. On average rev-vdW-DF2 put the 7 from the gas 0.56 eV (77%) too low, the 5 splittings on the surface 0.29 eV (31%) too low and the 3 recombinations 0.28 eV (22%) too high. In rev-vdW-DF2, 29 differences between them of over 0.2 eV (0.87 on average) were 58% off, and 86% had the right sign. So rev-vdW-DF2 missed our pass mark (0.2 eV and 25%, with differences under 50% off and 85% right in sign). RPBE met it. Trends between faces are barely tested. No measured case had a halogen, a precursor or a large ligand, or was on Mo or a silicide.", "In all 26 whole reactions that were checked against tabulated enthalpies (of metal halides, carbonyls and RuO₄), all four methods put the way from the gaseous precursor to the film too far uphill, by a mean 1.6 to 1.9 eV a molecule (47% to 57% of the mean size). Their spread doesn't show this error, and how it's shared among the steps is unknown.", "That check is of clean faces. Among spectators only two values were checked, water's binding among O on Ru and CO's barrier to burning among O on Rh (with 0.44 of a layer, against the measured 0.5), and the mean absolute error was 0.18 eV (20% of the mean size) in rev-vdW-DF2, 0.33 (37%) in r²SCAN+rVV10, 0.18 (21%) in optB88-vdW and 0.27 (30%) in RPBE. These are too few for a pass.", "A lower arrangement may exist. A fragment that is no step's reactant has seldom had such a start.", "Of 161 random states and tops on covered faces, a search twice as long from another seed found one lower by over 0.1 eV for 29 (18%), by 1.12 eV at most, and only a higher one for 25. It found one for 1 of the 2 that had none.", "In 14 random cases with no spin in the narrower cells, VASP's r²SCAN+rVV10 gave the saddles' heights over their two ends within 0.008 eV of this program's on average (1.0% of their mean size), and 0.04 eV at worst."], "outcome": "The top is a saddle that was converged on DFT's forces, with a negative curvature along its mode. DFT relaxations from its two sides gave the structures before and after it. Those could stop at 0.05 eV/Å, so either may be a shelf and no true minimum.", "top_above_the_reactants_eV": {"covered": {"rev-vdW-DF2": 1.52, "r²SCAN+rVV10": 1.47, "optB88-vdW": 1.59, "RPBE": 1.92, "range": "0.45 eV, 28% of their mean size (0.12 eV without RPBE)"}, "clean": {"rev-vdW-DF2": 1.31, "r²SCAN+rVV10": 1.41, "optB88-vdW": 1.37, "RPBE": 1.48}}, "rise_of_the_top_from_the_clean_face_eV": {"rev-vdW-DF2": 1.57, "r²SCAN+rVV10": 1.68, "optB88-vdW": 1.54, "RPBE": 1.76, "range": "0.22 eV, 13% of their mean size (0.14 eV without RPBE)", "signs": "agree"}, "rates": {"about": "By transition-state theory, at kT/h over the highest in free energy of the top and the two sides, with no tunnelling, diffusion or count of equivalent paths. Where two fragments meet, a constant is per site, and is to be multiplied by both coverages. The adsorbate's atoms vibrate harmonically on a rigid slab, with imaginary modes and those under 50 cm⁻¹ raised to that, which understates the entropy of what is loosely bound. They leave out the layer's own vibrations and the entropy of its arrangements. The products apart have no energy here, so no rise to them is counted.", "°C": [200, 300, 400], "forward": {"rev-vdW-DF2_zero_point_change_to_the_top_eV": -0.16, "rev-vdW-DF2_prefactor_over_the_top_at_300_°C_per_s": "1.2e+12", "log10_rate_constant_per_s": {"rev-vdW-DF2": [-2.4, 0.2, 2.0], "r²SCAN+rVV10": [-1.9, 0.6, 2.3], "optB88-vdW": [-3.2, -0.5, 1.4], "RPBE": [-6.7, -3.4, -1.1], "range": [4.8, 4.0, 3.4], "range_without_RPBE": [1.3, 1.1, 0.9]}}}, "in_rev-vdW-DF2": {"apart": {"Ru(C2H5)Cp(CO)2*": "Ru to 3 Ru; C to 3 Ru (×2); O to 1 Ru (×2)", "O*": "O to 3 Ru"}, "along_the_path": {"before": {"eV_against_the_top_on_the_structures_mesh": -1.07, "parting_C2–H4_Å": 1.1, "forming_H4–O23_Å": 2.58, "bonded": "Ru to 3 Ru; C to 3 Ru; O to 1 Ru (×2); C to 1 Ru; O to 3 Ru"}, "top": {"eV_against_the_top_on_the_structures_mesh": 0.0, "parting_C2–H4_Å": 1.44, "forming_H4–O23_Å": 1.28, "bonded": "Ru to 3 Ru; C to 1 Ru (×2); C to 3 Ru; O to 1 Ru; O to 3 Ru"}, "after": {"eV_against_the_top_on_the_structures_mesh": -0.75, "parting_C2–H4_Å": 3.1, "forming_H4–O23_Å": 0.98, "bonded": "Ru to 3 Ru; C to 1 Ru (×2); C to 3 Ru; O to 1 Ru; O to 3 Ru"}}, "at_the_top": {"bonds_to_the_slab_Å": {"Ru1–Ru(s)": [2.71, 2.74, 2.8], "C2–Ru(s)": [2.25], "C19–Ru(s)": [2.08, 2.1, 2.14], "O20–Ru(s)": [2.15], "C21–Ru(s)": [1.97], "O23–Ru(s)": [2.04, 2.08, 2.28]}, "own_bonds_Å": {"Ru1–C2": 2.19, "C2–C5": 1.52, "Ru1–C9": 2.28, "Ru1–C11": 2.28, "C9–C11": 1.43, "Ru1–C13": 2.25, "C11–C13": 1.43, "Ru1–C15": 2.22, "C13–C15": 1.44, "Ru1–C17": 2.26, "C9–C17": 1.42, "C15–C17": 1.43, "Ru1–C19": 2.09, "C19–O20": 1.26, "Ru1–C21": 2.06, "C21–O22": 1.21}, "bader_charge_e": -1.09, "bader_charges_e": {"Ru1": 0.69, "C2": -0.38, "C5": 0.02, "C9": -0.07, "C11": -0.08, "C13": -0.08, "C15": -0.09, "C17": -0.07, "C19": 0.35, "O20": -1.03, "C21": 0.63, "O22": -1.08, "O23": -0.9}, "work_function_eV": {"the_layer_alone": 6.06, "with_it": 4.93}, "wavenumbers_cm-1": "1432i 70 76 84 114 138 145 163 168 200 201 218 227 288 295 316 335 344 349 353 358 391 399 423 464 484 511 532 556 571 576 748 811 816 830 849 866 922 931 935 982 992 1001 1015 1027 1044 1050 1109 1200 1243 1269 1338 1345 1364 1368 1403 1411 1421 1429 1616 2917 2940 2961 3059 3137 3143 3148 3156 3163", "to_the_nearest_spectators_Å": ["H8–O(l) 2.15", "H14–O(l) 2.48", "C19–O(l) 2.68"], "structure_Å": "Ru1 0.00 0.00 2.32; C2 0.27 -2.17 2.47; H3 -0.65 -2.46 3.01; H4 0.04 -3.36 1.70; C5 1.49 -2.64 3.24; H6 1.58 -3.74 3.18; H7 1.37 -2.39 4.31; H8 2.44 -2.22 2.89; C9 -1.51 0.71 3.87; H10 -2.57 0.50 3.76; C11 -0.83 1.86 3.35; H12 -1.29 2.68 2.81; C13 0.56 1.72 3.65; H14 1.34 2.42 3.36; C15 0.74 0.48 4.36; H16 1.69 0.09 4.71; C17 -0.55 -0.13 4.50; H18 -0.75 -1.08 4.99; C19 -1.61 -0.96 1.39; O20 -2.60 -1.47 1.97; C21 1.96 0.14 1.71; O22 3.04 0.20 2.26; O23 -0.04 -4.60 1.41; Ru(s) -0.06 -1.79 0.28; Ru(s) -1.47 0.63 0.02; Ru(s) 1.23 0.56 -0.07; Ru(s) -2.88 -1.75 -0.15; Ru(s) -0.09 -6.36 -0.04; Ru(s) -1.51 -4.18 0.00; Ru(s) 1.13 -4.12 -0.19; O(l) 3.90 -2.50 1.33; O(l) 1.15 3.66 1.22; O(l) -2.97 1.35 1.18"}}, "notes": ["Some of the clean face's values are from a cell of another width."], "doubts": ["Some of these results are doubtful; see the notes after them."], "notes_on_the_results": {"doubts": ["In rev-vdW-DF2 1 of 6 starts of Ru(C2H5)Cp(CO)2* didn't stay as they were. The lowest of those became Ru(C2H5)Cp(CO)* + CO*, 0.02 eV below the given state, which may be short-lived."]}, "run_times": ["a search for a fragment's layers with the learned potential PET-MAD (137 atoms): 3,325 s on 16 vCPUs (AMD EPYC).", "anneals by molecular dynamics, and relaxations with a learned potential, and not DFT (112 atoms): 113 s on one shared H100.", "relaxations with a learned potential, and not DFT (112 atoms): 1 s on one shared H100.", "rev-vdW-DF2 relaxation of a slab in our DFT code, 4 runs (112 atoms): 83 to 99 s each on 16 vCPUs (AMD EPYC).", "rev-vdW-DF2 single point on a slab in our DFT code, with a search for lower electronic states, 4 runs (112 to 135 atoms): 46 to 1,853 s each on 16 vCPUs (AMD EPYC, Intel Xeon).", "a search for a fragment's poses with the learned potential PET-MAD (122 atoms): 853 s on 16 vCPUs (AMD EPYC).", "a search for a step's saddles with the learned potential PET-MAD, 3 runs (123 to 135 atoms): 1,670 to 3,490 s each on 16 vCPUs (AMD EPYC, Intel Xeon).", "a search for a fragment's poses among spectators with the learned potential PET-MAD (134 atoms): 793 s on 16 vCPUs (AMD EPYC).", "rev-vdW-DF2 search for a saddle and its ends in our DFT code, with the learned potential PET-MAD choosing the steps, 2 runs (135 atoms): 2,676 to 3,083 s each on 16 vCPUs (AMD EPYC, Intel Xeon).", "r²SCAN+rVV10 single point on a slab in our DFT code, with a search for lower electronic states, 2 runs (112 to 135 atoms): 363 to 586 s each on 16 vCPUs (AMD EPYC).", "optB88-vdW single point on a slab in our DFT code, with a search for lower electronic states, 2 runs (112 to 135 atoms): 110 to 336 s each on 16 vCPUs (AMD EPYC, Intel Xeon).", "RPBE single point on a slab in our DFT code, with a search for lower electronic states, 2 runs (112 to 135 atoms): 75 to 201 s each on 16 vCPUs (AMD EPYC, Intel Xeon).", "rev-vdW-DF2 force constants of an adsorbate by finite differences in our DFT code, 4 runs (135 atoms): 1,869 to 3,872 s each on 16 vCPUs (AMD EPYC, Intel Xeon)."]}